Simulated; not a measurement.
{"formula": "Ca2Cu(Te2O4F2)(TeO3)2", "space_group": "P-1", "property": "effective masses", "method": {"name": "r²SCAN without spin–orbit coupling or phonons, as the bare bands' conductivity masses, averaged over each edge's carriers at 300 K", "program": "The DFT code and BoltzTraP2 26.3.1"}, "notes": ["A carrier's mass is the harmonic mean over directions.", "The distance to the next band is the least at one k-point, among the states within 0.1 eV of the edge.", "The moments are held in their order, which a real crystal may have lost at 300 K. Another order, even of nearly the same energy, can halve or double a heavy mass.", "Values are capped at 50 mₑ. A heavier mass is only rough, and the interpolation's noise can make it far too light.", "The remaining notes are on the crystal's structure and ground state.", "r²SCAN binds monovalent Cu in oxides too weakly against divalent Cu and the metal, by about 0.1 eV for each Cu atom in our test against measurement. So it makes Cu₂O unstable against CuO and Cu, though the real one is stable.", "r²SCAN can choose the wrong magnetic order, or give one to a crystal that really has none."], "caution": "Some of these results are doubtful; see the notes after them.", "values": {"electron_mass_mₑ": "over 50", "electron_masses_by_direction_mₑ": {"at 14° from a": 44, "at 7° from [1−1−1]": "over 50", "at 21° from [01−1]": "over 50"}, "electron_density_of_states_mass_mₑ": 13, "effective_density_of_conduction_states_at_300_K_per_cm3": 1.2e+21, "distance_to_the_next_conduction_band_of_its_spin_eV": 1.49, "hole_mass_mₑ": 35, "hole_masses_by_direction_mₑ": {"at 19° from [10−1]": 23, "at 11° from [110]": 32, "at 15° from [1−11]": "over 50"}, "hole_density_of_states_mass_mₑ": 12, "effective_density_of_valence_states_at_300_K_per_cm3": 1e+21, "distance_to_the_next_valence_band_of_its_spin_eV": 0.49}, "structure": {"cell": {"a": 5.371, "b": 7.252, "c": 9.071, "alpha": 67.15, "beta": 77.5, "gamma": 75.59}, "sites": [["Ca", "2i", 0.185, 0.0956, 0.5882], ["Cu", "1a", 0, 0, 0], ["Te", "2i", 0.3506, 0.5434, 0.6594], ["Te", "2i", 0.3846, 0.168, 0.1247], ["O", "2i", 0.1068, 0.0281, 0.1785], ["O", "2i", 0.162, 0.7908, 0.5532], ["O", "2i", 0.324, 0.4001, 0.5267], ["O", "2i", 0.3352, 0.0518, 0.8752], ["O", "2i", 0.4297, 0.1483, 0.3278], ["F", "2i", -0.0166, 0.5455, 0.207]], "relaxed_in": "r²SCAN", "starting_structure": "a calculated one from the Open Quantum Materials Database"}, "ground_state": {"method": "r²SCAN", "program": "dft", "energy_above_hull_meV_per_atom": 42, "magnetic_order": "antiferromagnetic"}, "notes_on_the_results": {"notes": ["Electrons: 44.3 mₑ at 14° from a, 73 at 7° from [1−1−1] and 170 at 21° from [01−1], with a harmonic mean of 71. Their density-of-states mass, with all bands and valleys, is 13.5 mₑ. At the edge's own wavevector, the next band of its spin lies 1.95 eV higher. Among the states within 0.1 eV of the edge, that vertical distance falls to about 1.49 eV.", "Holes: 22.8 mₑ at 19° from [10−1], 32.1 at 11° from [110] and 89 at 15° from [1−11], with a harmonic mean of 34.8. Their density-of-states mass, with all bands and valleys, is 11.7 mₑ. At the edge's own wavevector, the next band of its spin lies 0.59 eV lower. Among the states within 0.1 eV of the edge, that vertical distance falls to about 0.49 eV.", "The gap of these bands, 1.85 eV, is well under HSE06's, 4.05, but HSE06 can overstate the gaps of such compounds, so either may be the nearer.", "The magnetic cell is twice as large as the crystal's primitive cell. That folds the bands, so the next band can be the same one, brought from another wavevector.", "The remaining notes are on the crystal's structure and ground state.", "The crystal's relaxation moved far from the starting structure.", "Without a U, the gap in r²SCAN of a compound with moments on an open d shell can be several times too narrow."], "on_the_method": {"known_error": "We have no test on magnets or on bands as narrow as its electrons' and holes', whose masses depend strongly on the functional, and whose real carriers often hop as small polarons."}}, "run_times": {"this_property": ["r²SCAN single point with band energies, 4 runs (38 atoms, 60 k-points, spin-polarised): from 47 s (bands at 50 k-points) to 5.7 min (bands at 320 k-points) on 16 vCPUs (AMD EPYC), summing to 13 min.", "BoltzTraP2, band interpolation and Boltzmann transport (38 atoms, 4 bands, 57 irreducible k-points): 2 s on 4 vCPUs (AMD EPYC).", "Together these used 3.6 vCPU-hours."]}}